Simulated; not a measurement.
{"formula": "HoHO", "space_group": "F-43m", "property": "lattice thermal conductivity", "of": {"temperature_K": 600}, "method": {"name": "the phonons' Boltzmann equation with three-phonon, four-phonon and isotope scattering, and wave-like tunnelling between branches, on forces from r²SCAN", "program": "Our DFT code, phono3py 4.13 and FourPhonon 1.3, with our own scripts for the force constants", "known_error": "In our test of r²SCAN near 300 K on 44 crystals that are bonded in three dimensions, it lay typically 13% above single crystals' measured values and 50% above polycrystals', and one in ten was off by a factor of 2. None of those was a metal or a magnet, or held hydrogen."}, "notes": ["The crystal is taken as perfectly ordered, and any mixing of its elements on one kind of site, as in a solid solution, would usually lower the conductivity, and greatly if their masses differ widely.", "The conductivity is a mean over directions, for the perfect lattice as it is at 0 K, whether or not that survives to this temperature.", "The force constants were fitted to the forces in 78 randomly displaced supercells, with Born charges found by perturbation theory in our DFT code with r²SCAN.", "The strongest bonds set the cubic forces' share, which says little of a loosely held atom.", "The carriers' medians are weighted by the heat that each mode carries, and that of the free path needn't be the product of the other two. These medians follow whichever modes still carry the heat, so more scattering can raise them.", "Branches are counted from the lowest at each wavevector.", "The phonons' mesh has 4,913 wavevectors, and a listed mode's share of the heat is that of all its equivalent wavevectors together. The modes nearest Γ also stand for the longer waves that the mesh misses, so their shares, and those of the lowest frequencies, depend on the mesh.", "Tunnelling between branches is in the conductivity, and is left out of the shares of the heat and of the medians.", "The grains' walls are taken to scatter every phonon.", "The 4f levels of Ho, which scatter phonons and hold heat in a real crystal, are left out.", "Hydrogen's zero-point motion is large, and its effect on the force constants is left out. In our test, r²SCAN gave LiH 1.5 times its measured conductivity, and NaH 3 times a pressed pellet's.", "Wavevectors q are in the reciprocal axes of the conventional cell.", "Our tests of these vibrations against measurement had no crystal with a partly filled 4f shell in the core.", "The remaining notes are on the crystal's structure and ground state.", "Ho is calculated as trivalent, with its 4f electrons held in the core, so their moment and levels are left out. Its PAW file is pslibrary's, regenerated with an added f projector that was set by agreement with VASP.", "The gap in r²SCAN is usually too narrow, but the 4f levels that are left out, above all Pr's and Tb's, can really lie inside a wide gap, and make the real one narrower still."], "structure": {"cell": {"a": 5.232}, "sites": [["Ho", "4a", 0, 0, 0], ["O", "4c", 0.25, 0.25, 0.25], ["H", "4d", 0.75, 0.75, 0.75]], "relaxed_in": "r²SCAN", "starting_structure": "a calculated one from the Open Quantum Materials Database"}, "values": {"conductivity_W_per_m_K": 14, "isotopically_pure_conductivity_W_per_m_K": 14, "conductivity_in_100_nm_grains_W_per_m_K": 9.0, "frequency_below_which_heat_is_carried_in_100_nm_grains_cm-1": {"50%": 112, "90%": 186}, "percent_of_heat_by_the_lowest_three_branches_in_100_nm_grains": 91, "lattice_thermal_diffusivity_mm2_per_s": 4.9, "isochoric_heat_capacity_MJ_per_m3_K": 2.86, "heat_carriers": {"median_free_path_nm": 41, "median_speed_km_per_s": 3.0, "median_lifetime_ps": 11, "percent_of_heat_capacity_that_carries_half_the_heat": 1.7}, "frequency_below_which_heat_is_carried_cm-1": {"50%": 95, "90%": 156}, "percent_of_heat_by_frequency_cm-1": {"0 to 50": 27, "50 to 100": 26, "100 to 150": 35, "150 to 200": 6, "200 to 250": 0, "250 to 300": 0, "300 to 350": 0, "350 to 400": 2, "over 400": 4}, "percent_of_heat_by_branch": {"1": 19, "2": 37, "3": 38, "4": 0, "5": 1, "6": 5, "7 to 9": 0}, "modes_that_carry_the_most_heat": [{"branch": 2, "at": "q = (2/17, 2/17, 0)", "equivalent_wavevectors": 12, "frequency_cm-1": 34, "speed_km_per_s": 3.0, "lifetime_ps": 180, "percent_of_heat": 4.7}, {"branch": 3, "at": "q = (2/17, 0, 0)", "equivalent_wavevectors": 6, "frequency_cm-1": 41, "speed_km_per_s": 5.4, "lifetime_ps": 85, "percent_of_heat": 4.3}, {"branch": 1, "at": "q = (1/17, 1/17, 1/17)", "equivalent_wavevectors": 8, "frequency_cm-1": 21, "speed_km_per_s": 3.2, "lifetime_ps": 160, "percent_of_heat": 3.9}, {"branch": 2, "at": "q = (1/17, 1/17, 1/17)", "equivalent_wavevectors": 8, "frequency_cm-1": 21, "speed_km_per_s": 3.2, "lifetime_ps": 160, "percent_of_heat": 3.9}, {"branch": 3, "at": "q = (1/17, 1/17, 1/17)", "equivalent_wavevectors": 8, "frequency_cm-1": 35, "speed_km_per_s": 5.4, "lifetime_ps": 54, "percent_of_heat": 3.8}, {"branch": 3, "at": "q = (5/17, 3/17, 1/17)", "equivalent_wavevectors": 48, "frequency_cm-1": 112, "speed_km_per_s": 4.2, "lifetime_ps": 14, "percent_of_heat": 2.3}, {"branch": 3, "at": "q = (3/17, 1/17, 1/17)", "equivalent_wavevectors": 24, "frequency_cm-1": 67, "speed_km_per_s": 5.1, "lifetime_ps": 15, "percent_of_heat": 2.1}, {"branch": 3, "at": "q = (2/17, 2/17, 0)", "equivalent_wavevectors": 12, "frequency_cm-1": 57, "speed_km_per_s": 5.2, "lifetime_ps": 26, "percent_of_heat": 2.0}], "heat_capacity_weighted_anharmonic_linewidth_percent_of_frequency": 2.6, "cubic_forces_at_classical_thermal_displacements_percent_of_harmonic": 26, "four_phonon_percent_of_heat_carrying_phonons_scattering": 14, "tunnelling_percent_of_conductivity": 1}, "ground_state": {"method": "r²SCAN", "program": "our DFT code", "energy_above_hull_meV_per_atom": 0, "magnetic_order_without_4f_moments": "none"}, "notes_on_the_results": {"notes": ["The conductivity would be 19% higher without four-phonon scattering, and 1% lower in the relaxation-time approximation.", "Our own correction for the longest sound waves, which phono3py's mesh samples poorly, gives 9% of the conductivity.", "By the fitted force constants, the lowest optical mode at Γ is 338 cm⁻¹, with 88% of its kinetic energy on O; and the lowest mode of the waves that double the cell, at L, is 99 cm⁻¹, moving the atoms mostly across the wavevector, with 98% of its kinetic energy on Ho.", "A separate calculation of its harmonic spectrum, by frozen waves, found no imaginary mode at its own wavevectors."]}, "run_times": {"this_property": ["Drawing of randomly displaced supercells: 1 s on 4 vCPUs (AMD EPYC).", "Our DFT code, r²SCAN single point, 82 runs: from 6 s (24 atoms, 8 k-points) to 20 s (30 atoms, 3×3×3 k-mesh) on 4 vCPUs (AMD EPYC), summing to 15 min.", "Our DFT code, r²SCAN DFPT permittivity and Born charges with their ground state (3 atoms, 6×6×6 k-mesh, 6×6×6 k-mesh for the field's response in a reduced basis, 10×10×10 k-mesh for the sum of the electric susceptibility): 15 s on 4 vCPUs (AMD EPYC).", "phono3py and FourPhonon, phonon Boltzmann transport with three-phonon scattering and randomly sampled four-phonon processes, after a fit of force constants to given forces (3 atoms, 4,913 three-phonon q-points): 85 s on 16 vCPUs (Intel Xeon).", "Together these used 86 vCPU-minutes."]}}